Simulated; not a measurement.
{"formula": "Cs2KPa2O7", "space_group": "I4/mmm", "property": "magnetic ordering temperature, exchange couplings and magnons", "method": {"name": "r²SCAN linear response, with a classical Monte Carlo", "program": "The DFT code and UppASD 6.0.2"}, "notes": ["These values belong to the calculated collinear order, which may well not be the real one, and another order would have others.", "The spins are turned slightly, with all the electrons free to relax, and the energy is mapped on E = −Σ J e·e over pairs of unit vectors, so a positive J favours parallel spins.", "The model leaves out anisotropy, which can hold a collinear order against a small gain.", "The Curie–Weiss temperature is much rougher than an ordering temperature, and can have the wrong sign where couplings compete.", "A coupling's neighbours are the number of such pairs that an atom of its first site has, on average.", "An element's sites are numbered as they come in the structure.", "The values leave out spin–orbit coupling.", "The remaining notes are on the crystal's structure and ground state.", "Few compounds of Pa have been made, so a missing competing phase is likelier than usual.", "Without a U, r²SCAN can turn an insulating oxide or halide with moments into a metal.", "r²SCAN can give a metal moments that are too large, or that the real one lacks, and can choose the wrong order."], "caution": "Some of these results are doubtful; see the notes after them.", "values": {"curie_temperature_K": null, "mean_field_temperature_K": null, "curie_weiss_temperature_K": 57, "model_keeps_the_order": false, "magnon_bandwidth_meV": null, "mean_spins_with_what_they_induce_μB": {"O1": 0.15, "O2": 0.26}, "chief_couplings": [{"pair": "O1–O2", "distance_Å": 4.18, "neighbours": 2, "J_meV": 12.3}, {"pair": "O1–O2", "distance_Å": 6.07, "neighbours": 8, "J_meV": -0.28}, {"pair": "O1–O1", "distance_Å": 4.4, "neighbours": 4, "J_meV": -0.6}, {"pair": "O2–O2", "distance_Å": 4.4, "neighbours": 4, "J_meV": 0.35}, {"pair": "O2–O2", "distance_Å": 8.37, "neighbours": 1, "J_meV": 5.8}, {"pair": "O2–O2", "distance_Å": 9.46, "neighbours": 4, "J_meV": -0.6}, {"pair": "O2–O2", "distance_Å": 12.29, "neighbours": 8, "J_meV": -0.05}]}, "structure": {"cell": {"a": 4.404, "c": 23.776}, "sites": [["Cs", "4e", 0, 0, 0.1919], ["K", "2a", 0, 0, 0], ["Pa", "4e", 0, 0, 0.4089], ["O", "2b", 0, 0, 0.5], ["O", "4e", 0, 0, 0.324], ["O", "8g", 0, 0.5, 0.0888]], "relaxed_in": "r²SCAN", "starting_structure": "a calculated one from the Alexandria database"}, "ground_state": {"method": "r²SCAN", "program": "dft", "energy_above_hull_meV_per_atom": 34, "magnetic_order": "ferromagnetic", "kind_of_order_is_decided_in_this_method": false}, "notes_on_the_results": {"notes": ["No d or f shell in it has a moment of over 0.25 μB, so the model takes the atoms with the largest moments for its spins. Such moments needn't act as rigid spins, so its temperatures may be far off.", "An oxide or a halide without a gap is often a false metal, whose couplings can be far from the real crystal's.", "In this calculation it is a metal.", "All of one atom's couplings add up to: O1 +19.7, O2 +15.7 meV. The model fades them out between 12 and 24 Å, and each sum is of the faded ones, though the chief couplings are given whole.", "Cooled in UppASD, the model ends in a spiral with a period of about 7.1 Å, 2.7 meV per spin below this order. That gain is 24.1% of the cooled state's energy. In that state the O1–O2 pairs at 6.07 Å that are parallel in this order have a mean cosine of −0.68, and the O2–O2 pairs at 9.46 Å that are parallel in this order have a mean cosine of −0.68.", "In a classical Monte Carlo (UppASD) the cooled state orders at 8.5 K, against 88 K in mean field. Since that state isn't the collinear order that was calculated, neither of its temperatures is given as a value. Couplings from small turns may not hold so far from the calculated order, so they suggest only that turning some spins would lower it. Many other orders have almost the same energy, and the order in which the simulated sample began may only be frozen in, so the Monte Carlo's figure is an upper bound.", "The response is on a k-mesh of 512 points, with a smearing of 0.1 eV.", "A metal's distant couplings converge slowly. In our test on 142 metals of up to 16 atoms, by the force theorem, a k-mesh 1.5 times as fine, with the couplings faded out by 36 Å, changed the mean-field temperature by a median 1%. It changed those stiffnesses and magnon speeds that we would give as values by a median 3%, and one in ten by over 14%, and it reversed the order's stability against small turns in 9 of the metals.", "The remaining notes are on the crystal's structure and ground state.", "The gap with spin–orbit coupling isn't given, since it didn't pass our checks.", "The magnetic order is undecided, since no order with opposed spins was tried.", "The ground state's Fermi level lies about 0.5 eV below a gap of about 3.2 eV, with 1 hole between them for every 12 atoms."]}, "run_times": {"this_property": ["r²SCAN single point (12 atoms, 72 k-points, spin-polarised, light settings): 21 s on 4 vCPUs (Intel Xeon).", "r²SCAN single point with exchange couplings (12 atoms, 512 k-points, spin-polarised): 13 min on 8 vCPUs (Intel Xeon).", "UppASD, classical Heisenberg Monte Carlo temperature scan with the model's ground state (3 spins and 1,133 couplings per cell, supercells of some thousands of spins): 13 min on 2 vCPUs (Intel Xeon).", "Together these used 2.2 vCPU-hours."]}}